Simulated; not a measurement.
{"property": "local vibrational modes of a defect", "host": "bulk hexagonal BN", "formula": "BN", "defect": "Mg on a site of B paired with an interstitial H", "symbol": "Mg_B–H_i", "charge": "0", "space_group_of_the_host": "P6_3/mmc", "series": ["Local modes of an interstitial H paired with another defect, in bulk hexagonal BN", "Local modes of Mg_B–H_i in bulk hexagonal BN, by charge", "Local modes of Mg_B–H_i(0) across hosts"], "method": "Every value is calculated by DFT, and not measured, in the plane-wave PAW program VASP 6.6.1, and is in the meta-GGA r²SCAN unless it's under another method's name. The cell has 96 sites, on the measured lattice (Wyckoff, Crystal Structures, volume 1, 1963), with one mean-value k-point, a cutoff of 500 eV and the PAW files B_GW, H_GW, Mg and N_GW_new. Each run began with a rough one in PBEsol. The form and spin that it starts from were the lowest at this charge in HSE06, in a search of many sites, shapes and spins in our DFT code, on an earlier build, in which this charge is stable for some Fermi levels. That leaves out states whose carrier spreads into the host's bands. Such a search misses a lower form in about 4% of cases. r²SCAN relaxed that start, and moved the light atom (H#1) by ±0.02 Å along three axes. The other force constants began as the perfect supercell's in r²SCAN, with guessed springs for new bonds. Those that a local mode needs were then calculated, by further moves along it, until at least 95% of it lay along calculated moves. That analysis is by our own code. To compare methods, the screened hybrid HSE06 and the GGAs PBEsol and RPBE were each set to relax the defect in that cell, and to move it there along the highest of those modes, up to three (only the highest of a degenerate set), allowing for a small change in their shape. All keep that one lattice. Each method's own would change its values. A stretch's anharmonic levels solve Schrödinger's equation on r²SCAN's curve along that mode alone. That leaves out its coupling to bends, rotation and the neighbours' own motion, which matters most for H between two atoms or in a strong hydrogen bond. There is no dispersion term, spin–orbit coupling, temperature or zero-point expansion of the lattice.", "lab_check": "For modes of H, r²SCAN passed a check against 43 measured lines, mostly stretches, in Si, Ge, III–V and II–VI compounds and oxides. Taking the anharmonic fundamental where one is given, it was 3.3% off on average and 12% at worst, and its changes between defects in one host were 15% off, with the right sign in all 61 that were over 3%. Ten of those stretches have only a harmonic value, which was 5% too high on average. With the same anharmonic shifts, HSE06 was about 4% off (mostly too high), PBEsol 6% (mostly too low) and RPBE 3%. Over both H and heavier atoms, 45 isotope shifts were 4.6% off. Most of the measured lines were read in abstracts, reviews and tables, and no mode in a gap of the host's bands was among them.", "known_error": "In 95 defects in oxides, nitrides and other crystals with wide gaps, a cell of about twice this size changed local modes by 0.5% on average and 2.6% at most, but for one that relaxed otherwise. A 2×2×2 k-mesh changed those of about 120 defects by 0.2% on average and 3% at most. Harder PAW files at 950 eV changed 115 defects' modes by 0.5% on average and 7% at most. Moving every atom changed three defects' by at most 0.2%. A mode near a band's edge can count as local in one cell and not in another, and one can be missed if it's weakly localised, above all in a gap, or if it lies mostly on a displaced neighbour. Under 1,000 cm⁻¹ HSE06's values, which come from its forces, are now and then rough. ", "definitions": "A local mode here lies outside the perfect crystal's phonon bands (over 1% above their top, or in a gap and 2.5% clear of them), and has at least 30% of its kinetic energy on the light atoms and their neighbours. The defect's other atoms may have modes of their own, which are given apart, and only where they were calculated and lie over 2% above the bands. The point group is that of the atoms within about 3 Å of the defect, to 0.05 Å. Modes that it makes degenerate are given as one, at their mean, since the cell's shape and its k-points can split them, and can lower the point group too. Wavenumbers are harmonic unless they're called anharmonic, and are for each element's commonest isotope. Whether a mode shows in infrared absorption or Raman scattering isn't calculated. A light atom's force constants and own wavenumbers are with every other atom held, along its three principal axes, and aren't lines of a spectrum. Its quartiles are those of the wavenumbers among which its kinetic energy along that axis is shared once all atoms move. Inside the host's bands these are rough, since they rest mostly on the perfect crystal's force constants, and are no sharp lines. A small v is a vacancy.", "structure_in_r²SCAN": {"shape": "One Mg lies between the sites, with 4 N at 1.92 to 2.16 Å and 1 H at 2.02 Å. One H lies between the sites, with 1 N at 1.02 Å. A 3-fold site of B is empty, 1.21 Å from the Mg and 0.97 Å from the H. Those two atoms are 2.02 Å apart.", "point_group": "Cs", "atoms_Å": {"H#1": "0.000 0.000 0.000", "N#2": "-0.809 -0.461 0.420", "Mg#3": "0.438 0.258 1.950", "N#4": "1.897 -0.487 0.954"}, "largest_force_left_eV/Å": 0.003}, "electrons_in_r²SCAN": {"net_spin_μB": 0, "least_gap_within_one_spin_at_the_k_point_eV": 3.96, "energies_of_other_net_spins_above_it_unrelaxed_eV": {"2 μB": 4.32}}, "top_of_the_host's_phonon_bands_in_r²SCAN": "1541 cm⁻¹, from the force constants of a perfect cell of 168 sites. Those lack the long-range field of the longest longitudinal optical waves, which may lie higher, or in a gap. Without that field a gap among the optical bands can also close, and a mode in it then isn't listed.", "local_modes": [{"r²SCAN_wavenumber_cm⁻¹": 3354, "degeneracy": 1, "lies": "118% above the host's phonon bands", "motion": "It mainly stretches N#2–H#1.", "shares_of_its_kinetic_energy": {"H#1": 0.93, "N#2": 0.07}, "moves_for_a_longest_of_1": {"H#1": "0.78 0.45 -0.44", "N#2": "-0.06 -0.03 0.03"}, "changes_of_bonds_with_those_moves": {"H#1–N#2": 1.07, "H#1–Mg#3": 0.2}, "direction_of_H#1's_move": "64° from the c axis", "isotopes_in_r²SCAN": [{"change": "D in place of H at H#1", "wavenumber_cm⁻¹": 2454, "shift_cm⁻¹": -899.8, "ratio_of_H's_to_D's": 1.367}, {"change": "¹⁵N in place of ¹⁴N at N#2", "wavenumber_cm⁻¹": 3347, "shift_cm⁻¹": -7.4}], "anharmonic_in_r²SCAN": {"fundamental_cm⁻¹": 3192, "change_from_the_harmonic_%": -4.8, "first_overtone_cm⁻¹": 6218, "fundamental_with_D_cm⁻¹": 2368, "ratio_of_H's_to_D's": 1.348, "change_in_N#2–H#1_in_Å_and_energy_in_eV": ["-0.263 2.601", "-0.132 0.458", "0.000 0.000", "0.132 0.254", "0.263 0.780", "0.395 1.364", "0.526 1.913"]}, "by_method_cm⁻¹": {"r²SCAN": 3354, "HSE06": 3399, "PBEsol": 3201, "RPBE": 3313}, "methods'_range_as_%_of_their_mean": 6.0}], "light_atoms_in_r²SCAN": [{"atom": "H#1", "neighbours_Å": {"N#2": 1.022, "Mg#3": 2.015}, "angle_between_them_°": 80, "nearest_N_O_or_F_that_it_faces": "N#4, at 2.18 Å from it and 2.76 Å from N#2, with an angle of 114° at the H", "principal_axes": [{"axis": "-0.78 -0.45 0.44", "force_constant_eV/Å²": 39.1, "own_wavenumber_cm⁻¹": 3246, "quartiles_cm⁻¹": [3350, 3350, 3350]}, {"axis": "-0.46 0.88 0.08", "force_constant_eV/Å²": 4.8, "own_wavenumber_cm⁻¹": 1139, "quartiles_cm⁻¹": [1050, 1130, 1310]}, {"axis": "0.42 0.14 0.90", "force_constant_eV/Å²": 4.07, "own_wavenumber_cm⁻¹": 1048, "quartiles_cm⁻¹": [1050, 1060, 1060]}], "harmonic_zero_point_energy_saved_by_D_meV": 96}], "bonds_by_method_Å": {"H#1–N#2": {"r²SCAN": 1.022, "HSE06": 1.021, "PBEsol": 1.038, "RPBE": 1.026}, "H#1···N#4": {"r²SCAN": 2.179, "HSE06": 2.177, "PBEsol": 2.139, "RPBE": 2.162}}, "host_crystal": {"primitive_cell_Å": ["2.5040 0.0000 0.0000", "-1.2520 2.1685 0.0000", "0.0000 0.0000 6.6610"], "supercell_matrices": {"96 sites": [[3, 0, 1], [-3, 0, 1], [-2, -4, -1]]}}, "run_times": ["r²SCAN relaxation, force constants and local modes, in VASP, in the small cell (97 atoms): 1,524 s on 16 vCPUs (Intel Xeon).", "HSE06 relaxation and displacements, in VASP, in the small cell (97 atoms): 955 s on 16 vCPUs (AMD EPYC).", "PBEsol relaxation and displacements, in VASP, in the small cell (97 atoms): 232 s on 16 vCPUs (AMD EPYC).", "RPBE relaxation and displacements, in VASP, in the small cell (97 atoms): 180 s on 16 vCPUs (Intel Xeon).", "r²SCAN single point at another spin, in VASP, in the small cell (97 atoms): 155 s on 16 vCPUs (AMD EPYC)."]}